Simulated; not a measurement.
{"material": "P4/nmm HfSiS(001) on P-6m2 WN(0001)", "family": "joints between two conductors", "design": {"substrate": "WN", "film": "HfSiS", "fit": 1}, "method": "One abrupt interface between two stoichiometric slabs in vacuum, at 0 K, with the film strained to the substrate. Indices are on the axes of each space group's standard setting. Each crystal was relaxed beforehand in r²SCAN+rVV10 in VASP. The learned potential PET-MAD ranked its faces and endings, and with D3 chose the arrangement, and but for magnetic metals and some other magnets set the film's thinning and inner displacements and each slab's far face, which DFT holds as they are. r²SCAN+rVV10 in our DFT code (PAW, 480 eV, dipole correction) relaxed up to 6 Å on each side of the interface, and the same atoms of each slab alone, for up to three pairs of endings. The values are those of the pair with the highest work of separation less the cost of its two cuts, which is the potential's less what the bare slabs gain in DFT.", "check_against_measurements": {"summary": "The works were compared with published values for 30 pairs. The 6 pairs of solid elements, whose values rest on estimated surface energies, were 0.27 J/m² off (root mean square), but the 24 of a metal on a carbide, nitride or boride, mostly measured as liquid drops and then raised by 28% (the median by which the solid metals' calculated surface energies exceed their liquids' measured surface tensions), were 1.3 J/m² too high on average, and their differences hardly beat predicting none (1.15 against 1.26 J/m²). The work functions of 41 faces, nearly all of elements, were 0.31 eV off, and 0.11 eV too low on average. Works between other compounds, and the distance, are unchecked. About a fifth of the library was added after this comparison: most of its magnets, ordered alloys and semimetals, every crystal of over 24 atoms, and those with Pr, Nd or a noble gas.", "properties": {"work of separation": {"bar": "missed, with an error in a change of 1.18 J/m², against a bar of 0.45 and 1.44 for predicting no change", "least_change_taken_as_resolved": "1.45 J/m²"}, "contact potential": {"bar": "missed, with an error in a change of 0.41 eV, against a bar of 0.30 and 0.82 for predicting no change", "least_change_taken_as_resolved": "0.45 eV"}}}, "warnings": ["Nothing tests how far the two crystals would react in time, or whether this interface could be grown. Other faces, endings or oxygen contents can give very different values."], "caution": "Some of these results are doubtful; see the notes after them.", "substrate": {"formula": "WN", "space_group": "P-6m2", "lattice_lengths_A": [2.845, 2.845, 2.888], "face": "(0001)", "cells_in_the_ending": 1, "outer_planes_before_relaxing": "W, N at 1.4 Å, W at 2.9 Å", "on_the_relaxed_bare_face": "each element's outermost atom lies at a depth of 0.0 Å for W and 1.4 Å for N", "bare_work_function_eV": 5.28}, "film": {"formula": "HfSiS", "space_group": "P4/nmm", "lattice_lengths_A": [3.515, 3.515, 7.999], "face": "(001)", "cells_in_the_ending": 1, "outer_planes_before_relaxing": "S, Hf at 0.9 Å", "on_the_relaxed_bare_face": "each element's outermost atom lies at a depth of 0.0 Å for S, 1.1 Å for Hf and 3.2 Å for Si", "note": "The lattice lengths are the unstrained crystal's, and the bare levels the strained film's.", "bare_work_function_eV": 4.73}, "fit": "3 cells of HfSiS(001) on 5 of WN(0001), with [110] along [1-100], in 35.0 Å² and 76 atoms; the film is strained by −0.9% and −4.6% in the plane and +3.1% along its normal", "values": {"work_of_separation_J_per_m2": 2.14, "shortest_distance_across_A": 2.39, "contact_potential_eV": -0.55}, "standard_errors": {}, "definitions": {"work_of_separation_J_per_m2": "The energy to part the interface into two relaxed slabs, with the film still strained.", "shortest_distance_across_A": "The shortest distance between an atom of the substrate and one of the film.", "contact_potential_eV": "The film's work function less the substrate's, on the bare faces that join."}, "search": ["the learned potential PET-MAD, with D3's dispersion, relaxed 32 placings of 2 pairs of endings, and has a work of separation of 2.02 J/m² for this one", "WN ends, before relaxing and in one cell of its face, in W, N at 1.4 Å, W at 2.9 Å", "HfSiS ends, before relaxing and in one cell of its face, in S, Hf at 0.9 Å"], "other_endings": ["in the same DFT with WN ending in N, W at 1.4 Å, N at 2.9 Å, which ranks 1.48 J/m² behind: contact potential −2.39 eV and work of separation 0.69 J/m², with a bare work function of 7.13 eV for WN and S–N nearest across (its joined cell's furthest atom, of N, moved 0.34 Å)"], "bonding": "shortest distance across 2.39 Å (S–W, the film's atom first); contacts within 1.17 times their covalent radii and 0.7 Å of both atoms' shortest: S–W 20.0 per nm² at 2.39–2.99 Å, Hf–W 5.7 per nm² at 3.25 Å", "structure": {"cell_A": [[0.0, 4.927, 0.0], [-7.112, -2.464, 0.0], [0.0, 0.0, 40.32]], "symbols": "N W N W N W N W N W N W N W N W N W N W N W N W N W N W N W N W N W N W N W N W S Hf Si Si Hf S S Hf Si Si Hf S S Hf Si Si Hf S S Hf Si Si Hf S S Hf Si Si Hf S S Hf Si Si Hf S", "substrate_atoms": 40, "positions_from_the_learned_potential_A": [[-5.68, 1.65, 7.05], [-5.68, 0.0, 8.18], [-5.69, 1.64, 9.71], [-5.69, 0.0, 11.08], [-5.69, 1.64, 12.5], [-5.7, 0.0, 13.94], [-5.69, 1.63, 15.35], [-5.68, -0.05, 16.78], [-2.84, 1.65, 7.05], [-2.84, 0.0, 8.18], [-2.84, 1.64, 9.71], [-2.84, 0.0, 11.08], [-2.85, 1.64, 12.51], [-2.85, 0.0, 13.93], [-2.85, 1.64, 15.35], [-2.85, -0.05, 16.74], [-4.26, -0.82, 7.05], [-4.26, 2.47, 8.18], [-4.26, -0.82, 9.71], [-4.27, 2.47, 11.08], [-4.27, -0.82, 12.51], [-4.27, 2.45, 13.98], [-4.29, -0.84, 15.37], [-4.21, 2.49, 16.92], [-7.11, -0.82, 7.05], [-7.11, -2.46, 8.18], [-7.11, -0.82, 9.71], [-7.11, -2.46, 11.08], [-0.0, 1.64, 12.51], [-7.11, 2.46, 13.94], [-0.01, 1.63, 15.36], [-0.01, 4.88, 16.78], [-1.42, 4.11, 7.05], [-1.42, 2.47, 8.18], [-1.42, 4.11, 9.71], [-1.42, 2.47, 11.08], [-1.42, 4.11, 12.51], [-1.43, 2.45, 13.98], [-1.41, 4.09, 15.37], [-1.46, 2.48, 16.91], [-2.85, 3.74, 33.27], [-0.47, 3.74, 32.25], [-1.66, 2.51, 30.12], [-1.66, 0.04, 30.11], [-2.84, 3.74, 27.97], [-0.47, 3.74, 27.02], [-2.85, 3.74, 25.0], [-0.48, 3.74, 24.05], [-1.66, 2.51, 21.9], [-1.66, 0.05, 21.91], [-2.85, 3.75, 19.77], [-0.48, 3.74, 18.87], [-0.48, 1.27, 33.27], [-5.22, -1.19, 32.25], [-6.4, 2.51, 30.12], [-6.4, 0.04, 30.11], [-0.47, 1.27, 27.97], [-5.22, -1.19, 27.02], [-0.48, 1.27, 25.0], [-5.22, -1.19, 24.05], [-6.4, 2.5, 21.91], [-6.4, 0.03, 21.91], [-0.48, 1.27, 19.76], [-5.22, -1.18, 18.87], [-5.22, 1.27, 33.27], [-2.85, 1.27, 32.25], [-4.03, 0.04, 30.12], [-4.03, 2.51, 30.11], [-5.22, 1.27, 27.97], [-2.84, 1.27, 27.02], [-5.22, 1.27, 25.0], [-2.85, 1.27, 24.05], [-4.03, 0.05, 21.91], [-4.03, 2.51, 21.9], [-5.22, 1.27, 19.77], [-2.85, 1.25, 18.78]], "relaxed_positions_A": [[-5.68, 1.65, 7.05], [-5.68, 0.0, 8.18], [-5.69, 1.64, 9.71], [-5.69, 0.0, 11.08], [-5.69, 1.64, 12.53], [-5.7, -0.02, 13.96], [-5.69, 1.63, 15.36], [-5.65, 0.04, 16.83], [-2.84, 1.65, 7.05], [-2.84, 0.0, 8.18], [-2.84, 1.64, 9.71], [-2.84, 0.0, 11.08], [-2.85, 1.64, 12.53], [-2.85, -0.01, 13.96], [-2.85, 1.66, 15.36], [-2.85, 0.07, 16.83], [-4.26, -0.82, 7.05], [-4.26, 2.47, 8.18], [-4.26, -0.82, 9.71], [-4.27, 2.47, 11.08], [-4.27, -0.83, 12.54], [-4.27, 2.46, 13.97], [-4.28, -0.81, 15.4], [-4.28, 2.51, 16.84], [-7.11, -0.82, 7.05], [-7.11, -2.46, 8.18], [-7.11, -0.82, 9.71], [-7.11, -2.46, 11.08], [-0.01, 1.64, 12.53], [-7.12, 2.45, 13.96], [-0.01, 1.63, 15.36], [-0.06, 4.96, 16.84], [-1.42, 4.11, 7.05], [-1.42, 2.47, 8.18], [-1.42, 4.11, 9.71], [-1.42, 2.47, 11.08], [-1.43, 4.1, 12.54], [-1.43, 2.45, 13.97], [-1.43, 4.12, 15.4], [-1.42, 2.51, 16.85], [-2.88, 3.25, 33.51], [-0.51, 3.25, 32.48], [-1.69, 2.01, 30.35], [-1.69, -0.45, 30.35], [-2.88, 3.24, 28.21], [-0.51, 3.25, 27.26], [-2.88, 3.25, 25.24], [-0.51, 3.25, 24.28], [-1.69, 2.02, 22.13], [-1.69, -0.46, 22.12], [-2.88, 3.23, 19.97], [-0.49, 3.34, 18.93], [-0.51, 0.78, 33.51], [-5.25, -1.68, 32.48], [-6.43, 2.01, 30.35], [-6.43, -0.45, 30.35], [-0.51, 0.78, 28.21], [-5.25, -1.68, 27.26], [-0.51, 0.78, 25.24], [-5.25, -1.68, 24.28], [-6.43, 2.02, 22.11], [-6.43, -0.45, 22.11], [-0.5, 0.79, 19.96], [-5.27, -1.58, 18.91], [-5.25, 0.78, 33.51], [-2.88, 0.78, 32.48], [-4.06, -0.45, 30.35], [-4.06, 2.01, 30.35], [-5.25, 0.78, 28.21], [-2.88, 0.78, 27.26], [-5.25, 0.78, 25.24], [-2.88, 0.78, 24.28], [-4.07, -0.46, 22.13], [-4.07, 2.02, 22.12], [-5.26, 0.78, 19.96], [-2.88, 0.71, 19.13]], "largest_force_eV_per_A": 0.02}, "notes_on_the_results": {"warnings": ["HfSiS has few states at its Fermi level, which its faces, strain or doping can therefore move, and it's calculated without spin–orbit coupling."]}, "run_times": ["structure search with the learned potential PET-MAD and D3 (76 atoms): 97 s on 16 vCPUs (Intel Xeon).", "r²SCAN+rVV10 relaxation of a slab in our DFT code, 5 runs (36 to 76 atoms): 32 to 286 s each on 16 vCPUs (AMD EPYC, Intel Xeon).", "r²SCAN+rVV10 single point of a slab in our DFT code, 2 runs (76 atoms): 181 to 286 s each on 60 vCPUs (AMD EPYC, Intel Xeon).", "r²SCAN+rVV10 single point of a slab in our DFT code, 3 runs (36 to 40 atoms): 64 to 80 s each on 16 vCPUs (AMD EPYC)."]}